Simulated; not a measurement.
{"material": "Ca3AuN", "space_group": "Pm-3m (221)", "method": "Plane-wave PAW DFT in our DFT code, on a perfect, fully ordered crystal, which may really be disordered, or stable only at another pressure or temperature. The main method, r²SCAN, relaxed it at 0 K within its space group, and searched its primitive cell for a lower electronic or magnetic state. Its Fermi surface is in r²SCAN, PBEsol, LAK (the meta-GGA of Lebeda, Aschebrock and Kümmel), HSE06 and r²SCAN with spin–orbit coupling, all from that structure and any moments, with no further search. Spin–orbit coupling is left out unless it's named. The interpolated bands were cut into sheets at a row of energies, for a thermal mean at 295 K, and Chambers's formula was summed over the electrons' semiclassical orbits on them, without magnetic breakdown. Except in any section on phonons, the scattering isn't calculated. Every state is assumed to have either the same mean free path λ or the same relaxation time, whose size then cancels from the weak-field Hall coefficient.", "definitions": "The Hall tensor R is that of E = (R B) × J, and is negative for electrons. Its mean is a third of its trace. The Hall density is 1/|eR|, from that mean, and counts the carriers only for a single round pocket. ρλ is the resistivity times an equal path, and its mean is that of the mean conductivity. The Hall mobility is the size of the mean R over the mean resistivity, so in an anisotropic metal it mixes directions. It's left out where the anisotropy is extreme, or puts it above the mobility for every choice of axes. The ballistic conductance is per area of the named plane. x lies along a, y in the plane of a and b, and z at right angles to both.", "tests": "Our tests, as shares of a Hall tensor's largest component (or of 0.5e-10 m³/C, if that is more), for assumed scattering: in the main method, finer meshes and sheets moved about 4,000 metals' tensors at 0 K by a median 0.3%, about one in 100 by over 10%, and the worst by 56%. Our own sum over the triangles stands in for the orbits where the usual sheets failed, where ρλ differs over tenfold between directions, or where the tensors at 0 and 295 K lie very far apart. In PBEsol, VASP with BoltzTraP2 repeated 131 cells of up to 8 atoms within a median 2.5% for equal paths and 5% for equal times, though a tenth were over about 20% off, and the worst 73%. The finer settings moved the mean transverse magnetoresistance at 100 T nm by a median 0.3% of itself and up to 20%, where it's over 0.001%. HSE06's k-mesh is twice as coarse as the others', and neither it nor the phonons' meshes were tested.", "lab_check": "Our Hall coefficients missed their lab check, which was fixed beforehand for equal paths. In 15 nonmagnetic compounds at room temperature, two of them silicides and none an aluminide, the main method's differed from the measured ones by a median 59%, with one sign wrong, and 5 of 14 elements' signs were wrong too. For equal times the compounds' differed by 57%, with no sign wrong. With the phonons' own scattering they differed by 39%, with no sign wrong, in the 14 that gave a value. Most of the measurements are of films or were read off figures, and three doubtful ones were left out. Other studies of three of our worst misses, which we looked for only afterwards, differ from those used by up to tenfold and lie nearer to ours, so these figures may overstate our errors up to twofold.", "doubts": ["Some of these results are doubtful; see the notes after them."], "with_the_phonons'_scattering": "Its phonons weren't calculated, so its stability is unchecked too.", "Hall_coefficient_at_295_K_for_assumed_scattering_1e-10_m3_C": {"r²SCAN": {"equal_mean_free_paths": -1.38, "equal_relaxation_times": 0.964}, "PBEsol": {"equal_mean_free_paths": -1.52, "equal_relaxation_times": 1.88}, "LAK": {"equal_mean_free_paths": -1.23, "equal_relaxation_times": 0.502}, "HSE06": {"equal_mean_free_paths": -1.09, "equal_relaxation_times": 0.698}, "r²SCAN with spin–orbit coupling": {"equal_mean_free_paths": -4.35, "equal_relaxation_times": 3.4}}, "its_mean_for_equal_paths": {"sign": "All 5 methods with a value have it negative, though they share that assumption.", "range_across_methods_1e-10_m3_C": 3.26, "as_percent_of_their_mean_size": 170.0, "equal_times_give_the_opposite_sign_in": ["r²SCAN", "PBEsol", "LAK", "HSE06", "r²SCAN with spin–orbit coupling"]}, "by_band_in_r²SCAN_for_equal_paths": {"about": "The bands near the Fermi level, upwards in energy, but for those with next to no part. Two that a screw axis sticks together on a face of the zone count as one.", "bands": [{"percent_of_the_conductivity": 45.4, "part_of_the_mean_Hall_coefficient_1e-10_m3_C": 4.02}, {"percent_of_the_conductivity": 54.6, "part_of_the_mean_Hall_coefficient_1e-10_m3_C": -5.4}]}, "magnetoresistance": {"about": "The rise of the resistivity in a field, in % and to no finer than 0.001, for equal paths. It depends only on the field times the path. A mean is over fields and currents along x, y and z. These values have no lab check.", "transverse_mean": {"r²SCAN": {"100 T nm": 0.83, "1000 T nm": 32.0}, "PBEsol": {"100 T nm": 0.71, "1000 T nm": 31.0}, "LAK": {"100 T nm": 0.92, "1000 T nm": 33.0}, "HSE06": {"100 T nm": 1.0, "1000 T nm": 35.0}, "r²SCAN with spin–orbit coupling": {"100 T nm": 0.61, "1000 T nm": 29.0}}, "longitudinal_mean": {"r²SCAN": {"100 T nm": 0.21, "1000 T nm": 4.7}, "PBEsol": {"100 T nm": 0.15, "1000 T nm": 3.7}, "LAK": {"100 T nm": 0.27, "1000 T nm": 5.8}, "HSE06": {"100 T nm": 0.39, "1000 T nm": 7.4}, "r²SCAN with spin–orbit coupling": {"100 T nm": 0.046, "1000 T nm": 1.7}}}, "Fermi_surface": {"r²SCAN": {"rho_lambda_1e-16_ohm_m2": 20.6, "mean_speed_1e5_m_s": 5.17, "ballistic_conductance_1e15_S_m2": {"(001)": 0.308, "(110)": 0.364, "(111)": 0.392}}, "PBEsol": {"rho_lambda_1e-16_ohm_m2": 21.6, "mean_speed_1e5_m_s": 4.8, "ballistic_conductance_1e15_S_m2": {"(001)": 0.295, "(110)": 0.348, "(111)": 0.371}}, "LAK": {"rho_lambda_1e-16_ohm_m2": 19.9, "mean_speed_1e5_m_s": 5.4, "ballistic_conductance_1e15_S_m2": {"(001)": 0.32, "(110)": 0.377, "(111)": 0.407}}, "HSE06": {"rho_lambda_1e-16_ohm_m2": 20.0, "mean_speed_1e5_m_s": 5.98, "ballistic_conductance_1e15_S_m2": {"(001)": 0.321, "(110)": 0.375, "(111)": 0.405}}, "r²SCAN with spin–orbit coupling": {"rho_lambda_1e-16_ohm_m2": 28.1, "mean_speed_1e5_m_s": 5.2, "ballistic_conductance_1e15_S_m2": {"(001)": 0.219, "(110)": 0.267, "(111)": 0.291}}}, "at_0_K": {"Hall_coefficient_1e-10_m3_C": {"r²SCAN": {"equal_mean_free_paths": -1.44, "equal_relaxation_times": 0.995}}, "largest_change_of_a_component_with_finer_meshes_and_sheets_in_r²SCAN": {"equal_mean_free_paths": {"1e-10_m3_C": 0.004, "percent_of_the_largest_component": 0.3}, "equal_relaxation_times": {"1e-10_m3_C": 0.004, "percent_of_the_largest_component": 0.4}}}, "copper_calculated_likewise": {"Hall_coefficient_at_295_K_1e-10_m3_C": {"with_the_phonons'_scattering": {"r²SCAN": -0.399, "PBEsol": -0.389, "RPBE": -0.477}, "equal_mean_free_paths": {"r²SCAN": -0.357, "PBEsol": -0.358, "LAK": -0.35, "HSE06": -0.375}, "equal_relaxation_times": {"r²SCAN": -0.452, "PBEsol": -0.453, "LAK": -0.444, "HSE06": -0.472}}, "transverse_magnetoresistance_at_100_T_nm_percent": {"r²SCAN": 0.027, "PBEsol": 0.027, "LAK": 0.027, "HSE06": 0.028}}, "structure_in_r²SCAN": {"conventional_cell": {"lengths_A": [4.8047, 4.8047, 4.8047], "angles_deg": [90.0, 90.0, 90.0]}, "primitive_vectors_A": [[4.8047, 0.0, 0.0], [0.0, 4.8047, 0.0], [0.0, 0.0, 4.8047]], "fractional_sites": [["Ca", 0.0, 0.5, 0.5], ["Ca", 0.5, 0.0, 0.5], ["Ca", 0.5, 0.5, 0.0], ["Au", 0.0, 0.0, 0.0], ["N", 0.5, 0.5, 0.5]]}, "notes_on_the_results": {"doubts": ["In HSE06 the program warned of a possible lower state, with a gap or unpaired spins, though true metals can get that warning too. None was searched for.", "The mean Hall coefficient's sign depends on the scattering: r²SCAN's for equal paths is the opposite of that for equal times, and so may be wrong.", "In r²SCAN its bands' parts of the mean Hall coefficient for equal paths nearly cancel, so unequal scattering could change even its sign."]}, "run_times": ["r²SCAN relaxation of the crystal, with a search for lower electronic states, in our DFT code (5 atoms): 38 s on 32 vCPUs (Intel Xeon).", "r²SCAN Fermi sheets at 295 K, with their orbits in a magnetic field, in our DFT code (5 atoms): 32 s on 16 vCPUs (Intel Xeon).", "r²SCAN Fermi sheets at 0 K, with their orbits in a magnetic field, in our DFT code, 2 runs (5 atoms): 15 to 19 s each on 16 vCPUs (Intel Xeon).", "PBEsol Fermi sheets at 295 K, with their orbits in a magnetic field, in our DFT code (5 atoms): 18 s on 16 vCPUs (Intel Xeon).", "LAK Fermi sheets at 295 K, with their orbits in a magnetic field, in our DFT code (5 atoms): 35 s on 16 vCPUs (Intel Xeon).", "HSE06 Fermi sheets at 295 K, with their orbits in a magnetic field, in our DFT code (5 atoms): 53 s on 16 vCPUs (Intel Xeon).", "r²SCAN with spin–orbit coupling Fermi sheets at 295 K, with their orbits in a magnetic field, in our DFT code (5 atoms): 43 s on 16 vCPUs (Intel Xeon)."]}